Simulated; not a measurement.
{"formula": "LuPtSi", "space_group": "Pnma", "property": "plasma frequency and Fermi velocity", "method": {"name": "r²SCAN", "program": "The DFT code and BoltzTraP2 26.3.1", "known_error": "In our tests on 28 metals, its plasma frequencies missed the measured ones by 13% in the median and were mostly too high, most of all in the magnets Fe and FeSn, at 1.7 and 2.6 times the measured."}, "notes": ["BoltzTraP2 interpolated the bands from 2880 irreducible k-points. The sums over the Fermi surface are at 300 K, without spin–orbit coupling. The plasma frequency is Drude's, unscreened. All electrons are taken to have one mean free path λ, which isn't calculated. Correlations that make electrons heavier are left out."], "values": {"plasma_frequency_eV": 4.24, "rms_fermi_velocity_1e5_m_per_s": 5.9, "resistivity_times_mean_free_path_1e-16_ohm_m2": 17.0, "lowest_plasma_frequency_eV": 3.45, "highest_plasma_frequency_eV": 5.34, "resistivity_times_mean_free_path_along_best_axis_1e-16_ohm_m2": 10.4, "resistivity_times_mean_free_path_along_worst_axis_1e-16_ohm_m2": 25.4}, "structure": {"cell": {"a": 6.833, "b": 4.216, "c": 7.379}, "sites": [["Lu", "4c", 0.0027, 0.25, 0.2012], ["Pt", "4c", 0.2991, 0.25, 0.9155], ["Si", "4c", 0.1884, 0.25, 0.5899]], "relaxed_in": "r²SCAN", "starting_structure": "a calculated one from the Materials Project"}, "ground_state": {"method": "r²SCAN", "program": "dft", "energy_above_hull_meV_per_atom": 0, "magnetic_order": "none"}, "notes_on_the_results": {"notes": ["The plasma frequency is 5.34 eV along b, 3.67 along c and 3.45 along a, with a root mean square of 4.24. On their own k-mesh, these sums have 0.35 states per eV and atom at the Fermi level.", "The resistivity times λ is 10.4 × 10⁻¹⁶ Ω m² along b, 24.3 along a and 25.4 along c, with a harmonic mean of 17.0."]}, "run_times": {"this_property": ["r²SCAN single point with band energies, 13 runs (12 atoms, 224 k-points): from 13 s (bands at 72 k-points) to 34 s (bands at 720 k-points) on 16 vCPUs (AMD EPYC), summing to 5.1 min.", "BoltzTraP2, band interpolation and Boltzmann transport, 5 runs (12 atoms, 6 bands): from 5 s (72 irreducible k-points) to 65 s (2,880 irreducible k-points) on 4 vCPUs (AMD EPYC), summing to 94 s.", "Together these used 87 vCPU-minutes."]}}